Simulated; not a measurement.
{"formula": "Ca4SiN4", "space_group": "P2_1/c", "property": "point defect", "of": {"defect": "interstitial Ca"}, "method": {"name": "HSE06 supercell at one k-point, with the atoms held where r²SCAN left them after a search in PBEsol, and corrected for its size", "program": "VASP 6.6.1, with our DFT code for the band gap and the permittivities, and pydefect 0.10.1 for the correction"}, "notes": ["Charges from +2 to 0 were calculated, in a supercell of 72 atoms whose images lie 10.9 Å apart. There, at one mean-value k-point, away from Γ, VASP relaxed six defect structures with PBEsol, and then, with r²SCAN, the best at each charge that the defect held. A relaxation stops, often at its first step in the second functional, once it is predicted to gain under 4 meV more in the first or 8 meV in the second, and that gain is counted. One that runs out of steps may have up to 50 meV left. The size correction (after Kumagai and Oba) uses a static permittivity of 13.2 to 17.7 by axis.", "Only its likeliest places were calculated, so a lower one may have been missed. Only the nearest neighbours are listed, so longer bonds may be left out.", "The remaining notes are on the crystal's structure and ground state.", "The gap in r²SCAN is typically 20 to 30% too narrow, by our tests."], "caution": "Some of these results are doubtful; see the notes after them.", "structure": {"cell": {"a": 9.138, "b": 5.958, "c": 10.952, "beta": 116.29}, "sites": [["Ca", "4e", 0.0459, 0.0805, 0.3787], ["Ca", "4e", 0.149, 0.0776, 0.154], ["Ca", "4e", 0.3548, 0.6514, 0.2317], ["Ca", "4e", 0.4194, 0.244, 0.4563], ["Si", "4e", 0.233, 0.6464, 0.4516], ["N", "4e", 0.0941, 0.7458, 0.5114], ["N", "4e", 0.1626, 0.0684, 0.8256], ["N", "4e", 0.3001, 0.621, 0.8885], ["N", "4e", 0.3984, 0.5306, 0.6047]], "relaxed_in": "r²SCAN", "starting_structure": "a measured one from the Crystallography Open Database"}, "values": {"host_band_gap_eV": 2.46, "stable_charges": [2, 1, 0], "further_charges_may_be_stable": true, "transition_levels": [{"charges": "+2/+1", "above_valence_band_eV": 2.33, "below_conduction_band_eV": 0.13, "kind": "shallow donor"}, {"charges": "+1/0", "above_valence_band_eV": 2.43, "below_conduction_band_eV": 0.03, "kind": "shallow donor"}]}, "ground_state": {"method": "r²SCAN", "program": "our DFT code", "energy_above_hull_meV_per_atom": 0, "magnetic_order": "none"}, "notes_on_the_results": {"notes": ["VASP then ran HSE06 on two of the defect's structures and on the perfect cell, with the atoms held. Those are the states that were stable in r²SCAN or might become so, and the hybrid hasn't tested any other charge. The valence-band top is the perfect cell's highest level, moved by r²SCAN's step from its k-point to the true top, and the gap of 2.5 eV is HSE06's by our DFT code.", "As the Fermi level rises through the gap, the defect's charge goes from +2 to +1, then 0. (+2/+1) is shallow: no deeper state of its electron was found, and a hydrogen-like model with a calculated band mass of 0.53 free-electron masses binds it by roughly 0.13 eV. (+1/0) is shallow: no deeper state of its electron was found, and a hydrogen-like model with a calculated band mass of 0.53 free-electron masses binds it by roughly 0.033 eV. No negative state was found to be stable in the gap.", "Counting from the valence-band top, the study from r²SCAN's energies, in the same gap, has (+2/+1) shallow, about 0.13 eV from the conduction-band bottom by a hydrogen-like model; (+1/0) shallow, about 0.033 eV from the conduction-band bottom by a hydrogen-like model.", "At a charge of +2, it has 4 N at 2.38 to 2.67 Å and 3 Ca at 2.58 to 2.88 Å.", "In HSE06 some of the charge is in a band at a charge of +1, so that state is left out.", "No run was made at a negative charge, since the search stops where PBEsol shows no level of the defect's own for more electrons, so such a state isn't ruled out.", "These further numbers aren't settled. A state at a charge of +1 isn't counted, since some of the charge is in a band. If it is counted, then by HSE06's own states, at +2 and +1, (+2/+1) lies 0.18 eV below the conduction-band bottom. The energy of so spread an electron depends on the cell. At its one k-point, the perfect crystal's lowest empty level lies 0.32 eV above the conduction-band bottom, and the electron gains up to 0.12 eV by exchange with itself.", "A shallow level's depth isn't the hybrid's own, since the model takes its mass and permittivity from the study in r²SCAN. HSE06 often makes so wide a gap too narrow, by a few tenths of an eV or, in the widest, by over 2 eV, so levels may lie further from one edge or both than is given, and one just inside the true gap may be missed.", "The remaining notes are on the crystal's structure and ground state.", "Learned potentials relaxed some other structures of this formula and put them higher, and DFT didn't calculate them, so one may still be lower."], "on_the_method": {"known_error": "This sort of defect wasn't checked systematically, but donors' levels deeper than 0.1 eV were 0.3 eV from measured ones on average, and anion vacancies' 0.5 eV."}}, "run_times": {"this_property": ["Our DFT code, r²SCAN single point (36 atoms, 24 k-points): 13 s on 4 vCPUs (Intel Xeon 6975P-C).", "Our DFT code, HSE06 single point (36 atoms, 24 k-points): 2.1 min on 32 vCPUs (AMD EPYC).", "Our DFT code, r²SCAN single point with band energies (36 atoms, 50 k-points, bands at 4 k-points): 9 s on 16 vCPUs (AMD EPYC).", "Our DFT code, r²SCAN DFPT Γ-point phonons, permittivity and Born charges with their ground state (36 atoms, 36 k-points, further k-points of its own for the field's response): 1.9 min on 16 vCPUs (AMD EPYC).", "pydefect, finite-size charge corrections, 7 runs: 2 to 4 s each on 4 vCPUs, summing to 17 s.", "Its runs, timed or not, include those on the perfect crystal, and the semilocal search for the defect's structures."]}}